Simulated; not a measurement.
{"formula": "Y3CuO6", "space_group": "P-1", "property": "infrared spectrum", "method": {"name": "r²SCAN, from the harmonic vibrations at Γ and the Born charges", "program": "dft", "known_error": "In our tests of r²SCAN on 200 measured infrared and Raman lines of 41 crystals, half of the frequencies were within 1.6% and nine in ten within 7%, soft ones worst, but no intensity was compared with a measurement."}, "notes": ["By symmetry, the optical modes are 12Ag, seen in Raman spectra alone; and 15Au, seen in infrared spectra alone.", "The lines are at their harmonic, transverse frequencies. Stability away from Γ wasn't calculated. Intensities are areas, averaged over directions and for a mole of the formula as it's written. A relative one has the largest as 100, and is null where symmetry forbids the line. Only the main shares of the kinetic energy are given. A line with no motion named may still stretch bonds.", "The remaining notes are on the crystal's structure and ground state.", "In our tests on oxides and fluorides of Cu or Ag that is beyond divalent, the gap in r²SCAN was typically 45 to 65% narrower than HSE06's, which may itself be too wide."], "caution": "Some of these results are doubtful; see the notes after them.", "structure": {"cell": {"a": 3.579, "b": 5.394, "c": 6.826, "alpha": 91.11, "beta": 102.29, "gamma": 91.53}, "sites": [["Y", "1a", 0, 0, 0], ["Y", "2i", 0.3908, 0.468, 0.73], ["Cu", "1b", 0, 0, 0.5], ["O", "2i", 0.1236, 0.8049, 0.302], ["O", "2i", 0.1499, 0.2904, 0.388], ["O", "2i", 0.4798, 0.7428, 0.9788]], "relaxed_in": "r²SCAN", "starting_structure": "a calculated one from the Open Quantum Materials Database"}, "values": {"infrared_active_lines": 15, "strongest_line_cm-1": 337, "its_intensity_km_per_mol": 1589, "total_intensity_km_per_mol": 7587, "highest_polar_longitudinal_frequency_cm-1": 674, "lines": [{"frequency_cm-1": 98, "symmetry": "Au", "relative_intensity": 12, "raman_active": false, "kinetic_energy": "Y 68%, O 23%"}, {"frequency_cm-1": 143, "symmetry": "Ag", "relative_intensity": null, "raman_active": true, "kinetic_energy": "Y 93%"}, {"frequency_cm-1": 148, "symmetry": "Au", "relative_intensity": 1, "raman_active": false, "kinetic_energy": "Y 78%"}, {"frequency_cm-1": 162, "symmetry": "Ag", "relative_intensity": null, "raman_active": true, "kinetic_energy": "Y 81%, O 19%"}, {"frequency_cm-1": 183, "symmetry": "Au", "relative_intensity": 6, "raman_active": false, "kinetic_energy": "Cu 54%, Y 41%"}, {"frequency_cm-1": 191, "symmetry": "Au", "relative_intensity": 13, "raman_active": false, "kinetic_energy": "Y 62%, Cu 22%, O 16%"}, {"frequency_cm-1": 221, "symmetry": "Au", "relative_intensity": 20, "raman_active": false, "kinetic_energy": "Cu 41%, Y 35%, O 24%", "motion": "shifts CuO₄ groups"}, {"frequency_cm-1": 253, "symmetry": "Ag", "relative_intensity": null, "raman_active": true, "kinetic_energy": "Y 68%, O 32%"}, {"frequency_cm-1": 272, "symmetry": "Ag", "relative_intensity": null, "raman_active": true, "kinetic_energy": "O 66%, Y 34%"}, {"frequency_cm-1": 278, "symmetry": "Au", "relative_intensity": 15, "raman_active": false, "kinetic_energy": "Y 77%, O 15%"}, {"frequency_cm-1": 294, "symmetry": "Ag", "relative_intensity": null, "raman_active": true, "kinetic_energy": "O 90%", "motion": "turns CuO₄ groups"}, {"frequency_cm-1": 334, "symmetry": "Au", "relative_intensity": 87, "raman_active": false, "kinetic_energy": "O 74%, Y 16%", "motion": "stretches Y–O"}, {"frequency_cm-1": 337, "symmetry": "Au", "relative_intensity": 100, "raman_active": false, "kinetic_energy": "O 78%, Y 16%", "motion": "stretches Y–O"}, {"frequency_cm-1": 364, "symmetry": "Au", "relative_intensity": 21, "raman_active": false, "kinetic_energy": "O 91%", "motion": "bends CuO₄ groups"}, {"frequency_cm-1": 366, "symmetry": "Ag", "relative_intensity": null, "raman_active": true, "kinetic_energy": "O 92%", "motion": "turns CuO₄ groups"}, {"frequency_cm-1": 375, "symmetry": "Au", "relative_intensity": 22, "raman_active": false, "kinetic_energy": "O 83%", "motion": "bends CuO₄ groups"}, {"frequency_cm-1": 376, "symmetry": "Ag", "relative_intensity": null, "raman_active": true, "kinetic_energy": "O 99%", "motion": "stretches Y–O"}, {"frequency_cm-1": 387, "symmetry": "Au", "relative_intensity": 8, "raman_active": false, "kinetic_energy": "O 92%", "motion": "bends CuO₄ groups"}, {"frequency_cm-1": 410, "symmetry": "Ag", "relative_intensity": null, "raman_active": true, "kinetic_energy": "O 99%", "motion": "stretches Y–O"}, {"frequency_cm-1": 456, "symmetry": "Au", "relative_intensity": 42, "raman_active": false, "kinetic_energy": "O 71%, Cu 27%", "motion": "bends CuO₄ groups"}, {"frequency_cm-1": 467, "symmetry": "Ag", "relative_intensity": null, "raman_active": true, "kinetic_energy": "O 99%", "motion": "bends CuO₄ groups"}, {"frequency_cm-1": 484, "symmetry": "Au", "relative_intensity": 71, "raman_active": false, "kinetic_energy": "O 92%", "motion": "stretches Y–O"}, {"frequency_cm-1": 514, "symmetry": "Ag", "relative_intensity": null, "raman_active": true, "kinetic_energy": "O 100%", "motion": "stretches Cu–O antisymmetrically"}, {"frequency_cm-1": 561, "symmetry": "Au", "relative_intensity": 45, "raman_active": false, "kinetic_energy": "O 83%, Cu 16%", "motion": "stretches Cu–O antisymmetrically"}, {"frequency_cm-1": 621, "symmetry": "Ag", "relative_intensity": null, "raman_active": true, "kinetic_energy": "O 99%", "motion": "stretches Cu–O symmetrically"}, {"frequency_cm-1": 627, "symmetry": "Ag", "relative_intensity": null, "raman_active": true, "kinetic_energy": "O 99%", "motion": "stretches Y–O"}, {"frequency_cm-1": 639, "symmetry": "Au", "relative_intensity": 14, "raman_active": false, "kinetic_energy": "O 80%, Cu 20%", "motion": "stretches Cu–O antisymmetrically"}]}, "ground_state": {"method": "r²SCAN", "program": "dft", "energy_above_hull_meV_per_atom": 20, "magnetic_order": "none"}, "notes_on_the_results": {"notes": ["The second strongest line, at 334 cm⁻¹, is 87% as strong as the strongest, so a small error could make them change places.", "The Born charges, as means over directions and each element's atoms, are 3.96 for Y, 1.59 for Cu and −2.24 for O."]}, "run_times": {"this_property": ["r²SCAN DFPT Γ-point phonons, permittivity and Born charges with their ground state (10 atoms, 192 k-points, further k-points of its own for the field's response): 38 s on 16 vCPUs (Intel Xeon)."]}}